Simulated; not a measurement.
{"formula": "Cu2InAlTe4", "space_group": "I-42m", "property": "point defect", "of": {"defect": "In on Cu's site"}, "method": {"name": "r²SCAN+rVV10 supercell at one k-point, searched from several starting structures in PBEsol, corrected for its size, and set against HSE06's band edges", "program": "VASP 6.6.1, with our DFT code for the band edges and the permittivity, and pydefect 0.10.1 for the correction"}, "notes": ["Charges from +2 to 0 were calculated, in a supercell of 48 atoms whose images lie 11.4 Å apart. There, at one mean-value k-point, away from Γ, VASP relaxed nine defect structures with PBEsol, and then, with r²SCAN+rVV10, the best at each charge that the defect held. A relaxation stops, often at its first step in the second functional, once it is predicted to gain under 4 meV more in the first or 8 meV in the second, and that gain is counted. One that runs out of steps may have up to 50 meV left. The size correction (after Kumagai and Oba) uses a static permittivity of 11.5 to 12.0 by axis.", "Only the nearest neighbours are listed, so longer bonds may be left out.", "The remaining notes are on the crystal's structure and ground state.", "r²SCAN+rVV10 puts Cu's and Ag's filled d levels too high, so such a compound's gap is typically 0.6 to 1.1 eV too narrow, and can close.", "With spin–orbit coupling a gap in r²SCAN+rVV10 is usually too narrow, so it needn't be nearer the real one than the gap without."], "caution": "Some of these results are doubtful; see the notes after them.", "values": {"host_band_gap_eV": 1.19, "stable_charges": [2, 1], "further_charges_may_be_stable": true, "transition_levels": [{"charges": "+2/+1", "above_valence_band_eV": null, "below_conduction_band_eV": null}], "formation_energy_with_fermi_level_at_valence_band_top_eV": {"+2": -0.08, "+1": null}, "formation_energy_with_fermi_level_in_mid_gap_eV": 1.11, "growth_for_these_energies": {"favours_the_defect": "most", "chemical_potentials_from_elements_at_0_K_eV": {"In": -0.45, "Cu": -0.03}, "in_equilibrium_with": ["solid CuInTe₂ from the Materials Project", "solid InTe (structure by analogy)"]}, "opposite_growth": {"chemical_potentials_from_elements_at_0_K_eV": {"In": -1.18, "Cu": -0.13}, "in_equilibrium_with": ["solid CuInTe₂ from the Materials Project", "solid CuTe from the Materials Project"], "adds_to_formation_energy_eV": 0.63}, "unpaired_electrons": {"+2": 0, "+1": 1}}, "structure": {"cell": {"a": 6.1, "c": 12.197}, "sites": [["Cu", "4d", 0, 0.5, 0.25], ["In", "2a", 0, 0, 0], ["Al", "2b", 0, 0, 0.5], ["Te", "8i", 0.2372, 0.2372, 0.3638]], "relaxed_in": "r²SCAN+rVV10", "starting_structure": "a calculated one from the Alexandria database"}, "ground_state": {"method": "r²SCAN+rVV10", "program": "our DFT code", "energy_above_hull_meV_per_atom": 3, "magnetic_order": "none"}, "notes_on_the_results": {"notes": ["Aligned by the mean electrostatic potential, HSE06's valence-band top lies 0.45 eV below r²SCAN+rVV10's, and its conduction-band bottom 0.09 eV above r²SCAN+rVV10's, whose gap is 0.65 eV with the supercell's settings. These values leave out spin–orbit coupling, which narrows the ground state's gap by 0.16 eV. Unless it is said below, a deep level stays put while those edges move, so its depth changes by that edge's shift.", "It isn't known whether the defect can turn negative.", "At a charge of +2, it has 4 Te at 2.78 Å, where Cu had 4 Te at 2.57 Å. At a charge of +1 the defect has the localised electron. 33% of its orbital is on one In, with 45% in all on four Te nearby. The In's 4 bonds to Te, of 2.78 Å, lengthen by 0.15 Å.", "These energies put the crystal 3 meV per atom above its competing phases of other formulas, which is within the functional's error, so it is taken as level with them, which narrows the chemical potentials' range or fixes them.", "The following capture's numbers are only for information, and aren't settled, since the energy of one of its two charges isn't. At a charge of +1 the defect can capture a hole from the valence-band top, which frees 0.95 eV. The atoms then move, by 3.9 amu^½ Å in mass-weighted distance, and give 0.29 eV to phonons, so the emission peaks at 0.67 eV. Of that relaxation, 0.03 eV is the correction for the cell's size, mostly for the ions' polarisation beyond it. The motion and its forces are only those within the cell. By the forces that set off that motion, the phonons' mean energy is 18 meV, and so the Huang–Rhys factor is 16. That makes the band 0.17 eV wide at half its height in the cold, and 0.29 eV at 300 K. The two states' parabolas cross 0.39 eV up, which is the classical barrier to capture without light. Any error in HSE06's gap passes into these energies.", "At a charge of +1 the electron is loosely trapped. In our tests such ones came out up to 1.1 eV deeper than in HSE06, so that charge's energy and levels aren't settled. Whether a charge more negative than +1 is stable isn't known, since that turns on an energy that this method can't give.", "These numbers aren't settled, and are only for information. With the Fermi level at the valence-band top, the formation energy came out at 0.87 eV at a charge of +1 and 2.04 eV or less at 0. A bound isn't a run's energy, but that of the next charge with a weakly bound carrier added. A localised carrier's energy is from an orbital of the distorted cell without it, and moves with its band edge from r²SCAN to HSE06. Counted from the valence-band top, the runs put the level (+2/+1) at 0.95 eV.", "With the Fermi level less than 0.04 eV above the valence-band top its energy is below zero, so it would form until it had pushed the Fermi level back."], "on_the_method": {"known_error": "This sort of defect wasn't checked systematically, but donors' levels deeper than 0.1 eV were 0.4 eV from measured ones on average, and anion vacancies' 0.6 eV; formation energies were 0.5 eV off for Schottky and Frenkel pairs, nearly all in halides, and a like calculation of neutral oxygen vacancies was 0.8 eV off."}}, "run_times": {"this_property": ["Our DFT code, r²SCAN single point, 2 runs (8 atoms): 9 s (75 k-points) and 13 s (200 k-points) on 4 vCPUs (AMD EPYC).", "Our DFT code, r²SCAN single point with band energies, 3 runs (8 atoms): from 9 s (5×5×5 k-mesh, bands at 7 k-points) to 28 s (5×5×5 k-mesh, bands at 70 k-points) on 4 vCPUs, summing to 46 s.", "Our DFT code, HSE06 single point with band energies (8 atoms, 75 k-points, bands at 2 k-points): 67 s on 16 vCPUs (AMD EPYC).", "Our DFT code, r²SCAN DFPT Γ-point phonons, permittivity and Born charges with their ground state (8 atoms, 200 k-points, further k-points of its own for the field's response): 75 s on 16 vCPUs (AMD EPYC).", "pydefect, finite-size charge corrections, 10 runs: 2 to 3 s each on 4 vCPUs (AMD EPYC), summing to 25 s.", "Its runs, timed or not, include those on the perfect crystal, and any on an element, but not those behind its hull of competing phases."]}}